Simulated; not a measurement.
{"formula": "Sc2CoRu5B2", "space_group": "P4/mbm", "property": "electric field gradients and quadrupole couplings", "method": {"name": "r²SCAN", "program": "dft", "known_error": "In our tests on 74 crystals, none a known magnet or with a U, 83 quadrupole couplings lay typically 10% from the measured ones, but small ones can be far off, and in four salts with nearly degenerate d orbitals Fe's Mössbauer splittings were mostly 1.6 to 3 times too large."}, "notes": ["The gradients are for atoms at rest. Vzz is the tensor's principal value of largest size. A coupling is the size of eQVzz/h, for the isotope's tabulated quadrupole moment Q (Stone, IAEA, INDC(NDS)-0833, 2021). A site's number counts its element's sites in the structure's order.", "The gradients are those of the magnetic state, whose order, uneven filling of the orbitals or slight distortion can give a site a gradient or an asymmetry that the structure's symmetry forbids. Where it makes a site's atoms differ, the largest is given. An NQR line leaves out the hyperfine field of that order, which would split it.", "The remaining notes are on the crystal's structure and ground state.", "r²SCAN puts the magnetic metals Cr, Fe and Co too low in energy beside many of their compounds, so one that has been made can seem unstable, most of all where that element is among its competing phases.", "r²SCAN can give a metal moments that are too large, or that the real one lacks, and can choose the wrong order."], "caution": "Some of these results are doubtful; see the notes after them.", "structure": {"cell": {"a": 9.247, "c": 3.007}, "sites": [["Sc", "4g", 0.1735, 0.6735, 0], ["Co", "2a", 0, 0, 0], ["Ru", "2c", 0, 0.5, 0.5], ["Ru", "8j", 0.0724, 0.2121, 0.5], ["B", "4g", 0.375, 0.875, 0]], "relaxed_in": "r²SCAN", "starting_structure": "a calculated one from the Alexandria database"}, "values": {"sites": {"Sc": {"Vzz_1e21_V_per_m2": 2.3, "asymmetry": 0.94, "isotope": "45Sc", "quadrupole_coupling_size_MHz": 12.2, "highest_NQR_line_MHz": 2.37}, "Co": {"Vzz_1e21_V_per_m2": 0.83, "asymmetry": 0.0, "isotope": "59Co", "quadrupole_coupling_size_MHz": 8.48, "highest_NQR_line_MHz": 1.82}, "Ru1": {"Vzz_1e21_V_per_m2": -6.99, "asymmetry": 0.84, "isotope": "101Ru", "quadrupole_coupling_size_MHz": 77.7, "highest_NQR_line_MHz": 21.1}, "Ru2": {"Vzz_1e21_V_per_m2": -2.54, "asymmetry": 0.85, "isotope": "101Ru", "quadrupole_coupling_size_MHz": 28.3, "highest_NQR_line_MHz": 7.68}, "B": {"Vzz_1e21_V_per_m2": 0.16, "asymmetry": 0.38, "Vzz_axis": "at right angles to c", "isotope": "11B", "quadrupole_coupling_size_MHz": 0.153, "highest_NQR_line_MHz": 0.078}}}, "ground_state": {"method": "r²SCAN", "program": "dft", "energy_above_hull_meV_per_atom": 17, "magnetic_order": "antiferromagnetic", "kind_of_order_is_decided_in_this_method": false}, "notes_on_the_results": {"notes": ["By Löwdin's projections, B's p orbital along the axis of Vzz holds 0.88 electrons, and the two across it 0.87 each on average. These counts move charge from anions to cations, so they compare only between sites with like neighbours, and to about 0.03 electron. In our tests an imbalance of under 0.2 electron followed the gradient poorly.", "At Sc, Co, Ru1 and Ru2, a coarser mesh of k-points may change the gradient by up to a quarter, or by 0.04 × 10²¹ V/m² where it is small.", "Where the asymmetry is near 1, Vzz's sign and axis say little.", "The remaining notes are on the crystal's structure and ground state.", "The magnetic order is undecided, since the lowest states are too close to rank with confidence."]}, "run_times": {"this_property": ["r²SCAN single point with electric field gradients, 2 runs (20 atoms, spin-polarised): 33 s (352 k-points) and 49 s (700 k-points) on 16 vCPUs (AMD EPYC).", "r²SCAN single point (20 atoms, 400 k-points, spin-polarised): 1.9 min on 16 vCPUs (Intel Xeon).", "Together these used 52 vCPU-minutes."]}}